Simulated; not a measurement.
{"formula": "SrAlON", "space_group": "Pca2_1", "property": "effective masses", "method": {"name": "r²SCAN without spin–orbit coupling or phonons, as the bare bands' conductivity masses, averaged over each edge's carriers at 300 K", "program": "The DFT code and BoltzTraP2 26.3.1", "known_error": "In our tests against HSE06 with spin–orbit coupling, r²SCAN's mean masses were 8% off for the electrons of 12 semiconductors and 13% off for the holes of nine, which were mostly too light."}, "notes": ["A carrier's mass is the harmonic mean over directions.", "The distance to the next band is the least at one k-point, among the states within 0.1 eV of the edge.", "The remaining notes are on the crystal's structure and ground state.", "The gap in r²SCAN is typically 20 to 30% too narrow, by our tests."], "structure": {"cell": {"a": 5.831, "b": 7.338, "c": 5.32}, "sites": [["Sr", "4a", 0.0543, 0.1718, 0], ["Al", "4a", 0.086, 0.593, 0.0047], ["O", "4a", 0.0012, 0.1638, 0.4882], ["N", "4a", 0.1367, 0.5443, 0.3428]], "relaxed_in": "r²SCAN", "starting_structure": "a calculated one from the Open Quantum Materials Database"}, "values": {"electron_mass_mₑ": 0.38, "electron_masses_by_direction_mₑ": {"along a": 0.34, "along c": 0.4, "along b": 0.42}, "electron_density_of_states_mass_mₑ": 0.38, "effective_density_of_conduction_states_at_300_K_per_cm3": 5.8e+18, "conduction_bottom_at": "Γ", "distance_to_the_next_conduction_band_eV": 0.17, "hole_mass_mₑ": 2.2, "hole_masses_by_direction_mₑ": {"along a": 1.3, "along b": 2.1, "along c": 6.8}, "hole_density_of_states_mass_mₑ": 3.5, "effective_density_of_valence_states_at_300_K_per_cm3": 1.6e+20, "valence_top_at": "Γ", "distance_to_the_next_valence_band_eV": 0.0}, "ground_state": {"method": "r²SCAN", "program": "dft", "energy_above_hull_meV_per_atom": 89, "magnetic_order": "none"}, "run_times": {"this_property": ["r²SCAN single point with band energies, 6 runs (16 atoms, 54 k-points): from 8 s (bands at 54 k-points) to 17 s (bands at 320 k-points) on 16 vCPUs (AMD EPYC), summing to 75 s.", "r²SCAN single point with band energies (16 atoms, 54 k-points, bands at 1 k-point): 14 s on 4 vCPUs (AMD EPYC).", "BoltzTraP2, band interpolation and Boltzmann transport (16 atoms, 4 bands, 540 irreducible k-points): 21 s on 4 vCPUs (AMD EPYC).", "Together these used 22 vCPU-minutes."]}}